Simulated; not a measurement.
{"formula": "CrPt3", "space_group": "Pm-3m", "property": "relaxed structure and ground state", "method": {"name": "r²SCAN+D3", "program": "dft", "in_general": "The crystal is relaxed with density functional theory in a plane-wave PAW code, using r²SCAN+D3, with spin. That is r²SCAN, a meta-GGA functional, with the D3(BJ) correction for dispersion forces. DFT starts from a learned potential's guess (PET-MAD or PET-OMat) where that lies near the starting structure, and from the starting structure too where the guess goes far. A few collinear magnetic orders are tried wherever a moment survives, and the relaxation keeps the starting symmetry unless such an order lowers it. All this is at 0 K, for perfectly ordered crystals, without zero-point energy, spin–orbit coupling or a Hubbard U. D3 adds an attraction between pairs of atoms, whose strength goes by their elements and their numbers of neighbours. It is used with Becke–Johnson damping and without its three-body term. D4 has one, but its pair terms differ too, since they depend on charges and have other fitted numbers. In the binding between layers, chains or molecules, that difference outweighed the triples in about half of 38 crystals that we compared. For some elements the pairs' strength can change abruptly with the number of neighbours, which put steps of up to 75 meV per atom in the energies of their measured crystals as we scaled the cells. Such steps turned up with Cr, Mn, Fe, Co, Ni, Ge, Mo, Tc, Ru, Pd, In, Sn, W, Re, Tl and Pb, though seldom with some of them.", "caveats": ["In our tests, without D3, r²SCAN made most magnetic metals' net moments too large, a few by over half. A weak moment can be several times too large, and even a large one may not be real.", "r²SCAN puts the magnetic metals Cr, Fe and Co too low in energy beside many of their compounds, so one that has been made can seem unstable, most of all where that element is among its competing phases. In our tests, the formation energies of CoSb, Co₂P, Zr₂Co, HfCo₂, FeGe, FeSi and Cr₃Si lay about 0.1 to 0.2 eV per atom above measured ones, but those of Pt's alloys with Cr or Fe (CrPt₃, FePt, FePt₃ and Fe₃Pt) lay about as far below."]}, "notes": ["r²SCAN puts the magnetic metals Cr, Fe and Co too low in energy beside many of their compounds, so one that has been made can seem unstable, most of all where that element is among its competing phases. In our tests, the formation energies of CoSb, Co₂P, Zr₂Co, HfCo₂, FeGe, FeSi and Cr₃Si lay about 0.1 to 0.2 eV per atom above measured ones, but those of Pt's alloys with Cr or Fe (CrPt₃, FePt, FePt₃ and Fe₃Pt) lay about as far below.", "In our tests, without D3, r²SCAN made most magnetic metals' net moments too large, a few by over half. A weak moment can be several times too large, and even a large one may not be real.", "The dispersion term of r²SCAN+D3 can change abruptly with an atom's number of neighbours. As we scaled measured crystals' cells, this put steps of up to 53 meV per atom in the energies of some with Cr. We didn't check this crystal or its elements' references for such a step. One could make its cell and energy wrong."], "caution": "Some of these results are doubtful; see the notes after them.", "values": {"volume_Å3_per_atom": 14.57, "density_g_per_cm3": 18.16, "formation_energy_eV_per_atom": -0.331, "band_gap_eV": 0.0, "magnetic_order": "ferromagnetic", "net_spin_moment_μB_per_formula_unit": 2.93, "largest_atomic_spin_moment_μB": 3.04}, "structure": {"cell": {"a": 3.877}, "sites": [["Cr", "1a", 0, 0, 0], ["Pt", "3c", 0, 0.5, 0.5]], "relaxed_in": "r²SCAN+D3", "starting_structure": "a measured one from the Crystallography Open Database", "before_relaxation": {"space_group": "Pm-3m", "cell": {"a": 3.873}, "sites": [["Cr", "1a", 0, 0, 0], ["Pt", "3c", 0, 0.5, 0.5]]}}, "measured": ["Measured at an unlisted temperature: a = 3.873 Å (Bronger and Klemm, Zeitschrift für anorganische und allgemeine Chemie 319, 58, 1962; COD 1524103). The relaxed volume is 0.3% larger."], "notes_on_the_results": {"notes": ["Relaxed CrPt₃: space group Pm-3m, 4 atoms in the primitive cell, 14.57 Å³ per atom, 18.16 g/cm³", "Neighbours: Cr has 12 Pt at 2.74 Å [cuboctahedron]. Pt has 4 Cr at 2.74 Å and 8 Pt at 2.74 Å [cuboctahedron]. The shortest Cr–Cr distance is 3.88 Å.", "Formation energy: −0.331 eV per atom, from antiferromagnetic bcc Cr (space group Im-3m) and fcc Pt (space group Fm-3m).", "Magnetism: undecided, since the lowest states are too close to rank with confidence. One has opposed spins and no net moment, and the results here are for another, which is ferromagnetic, with a net moment of 2.93 μB per formula unit (μ₀M = 0.585 T). The moments within atomic spheres, whose radii are about 0.4 of each atom's shortest bond and so grow with it, are Cr 3.04, Pt −0.06 μB.", "This is the lowest state found from five collinear starts. On the structure relaxed from parallel spins, rougher runs with fewer k-points give the states these energies in meV per Cr, by the share of Cr–Cr pairs that are opposed: parallel, 0; 1/6 at 3.88 Å, +5.4; all at 3.88 Å, +6.4; 1/3 at 3.88 Å, +111. With each relaxed and with the full k-points, the best other state lies 1.2 meV per Cr higher. The best other state turns over less often than the simplest orders do, as with two layers up and two down, or unevenly, as with one spin in four. The lowest of those simplest orders lies at +15.9 meV per Cr with the full k-points. The list leaves out further states, from +127 up.", "By our own fit to the orders' energies, the couplings compete. So a non-collinear order, which this search leaves out, is likely to be lower.", "Band gap (r²SCAN+D3): none, so it is a metal. The density of states at the Fermi level, averaged over about 0.1 eV, is 1.34 per eV per atom. Its spin polarisation is 55%, in favour of the majority spin."]}, "run_times": {"this_calculation": ["r²SCAN+D3 single point, 9 runs (spin-polarised): from 5 s (4 atoms, 128 k-points) to 29 s (8 atoms, 432 k-points, light settings) on 4 vCPUs (Intel Xeon), summing to 95 s.", "r²SCAN+D3 single point, 2 runs (16 atoms, spin-polarised): 11 s (256 k-points, light settings) and 28 s (864 k-points) on 16 vCPUs (AMD EPYC).", "r²SCAN+D3 relaxation, 2 runs (spin-polarised): 11 s (8 atoms, 7×7×7 k-mesh, 4 steps) and 23 s (4 atoms, 686 k-points, 5 steps) on 4 vCPUs (Intel Xeon).", "r²SCAN+D3 relaxation, 3 runs (spin-polarised): from 5 s (4 atoms, 3,456 k-points, 4 steps) to 22 s (16 atoms, 196 k-points, 5 steps) on 16 vCPUs, summing to 35 s.", "r²SCAN+D3 relaxation (8 atoms, 7×7×7 k-mesh, spin-polarised, 5 steps): 89 s on 16 vCPUs (Intel Xeon).", "r²SCAN+D3 single point, 2 runs (8 atoms, 9×9×9 k-mesh, spin-polarised): 19 to 27 s each on 16 vCPUs.", "r²SCAN+D3 single point with band energies (4 atoms, 3,456 k-points, bands at 140 k-points, spin-polarised): 18 s on 4 vCPUs (Intel Xeon).", "s-dftd3, D3 dispersion energies at several volumes (4 atoms): 1 s on 4 vCPUs (Intel Xeon).", "Together these used 66 vCPU-minutes."]}}